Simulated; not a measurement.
{"formula": "MgGa6Al", "space_group": "P4/mmm", "property": "relaxed structure and formation energy", "method": {"name": "r²SCAN", "program": "dft", "known_error": "On alloys and other crystals with few anions or none in our tests, it missed measured formation enthalpies by 0.05 eV per atom and volumes by 1.5% on average. Its competing phases and elements may have used any of our builds. Put on one zero, their energies agreed within 0.13 meV per atom in nine of ten, but about one magnetic run in fifty ended in another state."}, "notes": ["A learned potential took the relaxation's first steps, and DFT finished it. No distortion of lower symmetry was looked for, except any that an order of spins or orbitals brings, so the crystal may be unstable against one.", "The hull is built from a list of measured and predicted phases of these elements, in the same method. Most of those were relaxed by a learned potential and then loosely by DFT, which in a few left the potential's cell as it was.", "The states at the Fermi level are averaged over about 0.1 eV.", "A label such as Ga1 counts that element's sites, in the structure's order.", "The formation energy is relative to hcp Mg, α-Ga and fcc Al."], "values": {"formation_energy_eV_per_atom": 0.024, "energy_above_hull_meV_per_atom": 84, "cohesive_energy_eV_per_atom": 2.77, "band_gap_eV": 0.0, "states_at_fermi_level_per_eV_per_atom": 0.33, "unenhanced_sommerfeld_coefficient_mJ_per_K2_per_mol_of_atoms": 0.78, "density_g_per_cm3": 5.14, "volume_Å3_per_atom": 18.96, "magnetic_order": "none", "dimensions_of_bonding": 3, "is_polar": false, "nearest_neighbours_Å": {"Ga–Ga": 2.44, "Ga–Al": 2.7, "Mg–Ga": 3.1}, "neighbours": {"Mg": "16 Ga (8 at 3.10 and 8 at 3.50 Å)", "Ga1": "5 Ga (1 at 2.44 and 4 at 2.60 Å) and 4 Mg at 3.10 Å", "Ga2": "6 Ga (2 at 2.60 and 4 at 2.85 Å), 2 Al at 2.70 Å and 2 Mg at 3.50 Å", "Al": "8 Ga at 2.70 Å [distorted cube]"}, "lowest_mixture_of_other_formulas": [{"formula": "Mg2Ga5", "space_group": "I4/mmm", "share_of_atoms": 0.438, "formation_energy_eV_per_atom": -0.137, "structure_is_from": "the Materials Project"}, {"formula": "Ga", "share_of_atoms": 0.438}, {"formula": "Al", "share_of_atoms": 0.125}], "energy_above_that_mixture_meV_per_atom": 84}, "structure": {"cell": {"a": 4.037, "c": 9.305}, "sites": [["Mg", "1a", 0, 0, 0], ["Ga", "2h", 0.5, 0.5, 0.1311], ["Ga", "4i", 0, 0.5, 0.3079], ["Al", "1b", 0, 0, 0.5]], "relaxed_in": "r²SCAN", "before_relaxation": {"source": "a calculated one from the Alexandria database", "space_group": "C2/m", "cell": {"a": 5.616, "b": 6.143, "c": 9.284, "beta": 95.5}, "sites": [["Mg", "2a", 0, 0, 0], ["Ga", "4i", 0.4811, 0, 0.8661], ["Ga", "8j", 0.2441, 0.2734, 0.6875], ["Al", "2c", 0, 0, 0.5]]}}, "notes_on_the_results": {"notes": ["The crystal's relaxation began in space group C2/m with 8 atoms in the primitive cell, and ended within 0.03 Å of the higher symmetry of space group P4/mmm.", "Another structure of this formula, one from Alexandria in space group P4/mmm too but with its atoms arranged differently, lies 22 meV per atom above the crystal.", "No moments survive from a start with parallel spins."]}, "run_times": {"relaxation_and_ground_state": ["The learned potential PET-MAD, first guess at the structure, which DFT may not use (8 atoms): 13 s on 4 vCPUs (AMD EPYC).", "r²SCAN single point, 3 runs (8 atoms): from 12 s (200 k-points, light settings) to 26 s (200 k-points, spin-polarised, light settings) on 4 vCPUs (Intel Xeon), summing to 52 s.", "r²SCAN relaxation, 3 runs (8 atoms): from 17 s (588 k-points, 6 steps) to 27 s (252 k-points, 17 steps) on 16 vCPUs (Intel Xeon), summing to 67 s.", "r²SCAN single point with band energies (8 atoms, 300 k-points, bands at 365 k-points): 11 s on 16 vCPUs (Intel Xeon).", "Together these used 25 vCPU-minutes."]}}